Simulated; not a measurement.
{"formula": "YVPd6", "space_group": "P4/mmm", "property": "Bader charges", "method": {"name": "r²SCAN, with Bader's analysis of the density", "program": "our DFT code", "known_error": "In our tests on over 100 crystals, our DFT code's and VASP's mean charges of an element differed by 0.01 e in the median, and by about 0.3 e at most, in perchlorates, where our DFT code's match a calculation with all the electrons."}, "notes": ["Sites are numbered by element in the order of the structure's list, and are given only where an element's atoms differ by 0.05 e or more.", "A Bader charge is not an oxidation state: in a salt it's usually smaller, and in an alloy it also counts how the atoms share the space.", "Our own script averages the atoms' charges, and gives any maximum of the density on a bond between two like atoms of a non-metal or metalloid to those atoms.", "Electrons between the atoms, as in an electride, count as an atom's unless the density has a maximum there.", "The remaining notes are on the crystal's structure and ground state.", "r²SCAN can give a metal moments that are too large, or that the real one lacks, and can choose the wrong order."], "structure": {"cell": {"a": 3.988, "c": 7.972}, "sites": [["Y", "1a", 0, 0, 0], ["V", "1b", 0, 0, 0.5], ["Pd", "1c", 0.5, 0.5, 0], ["Pd", "1d", 0.5, 0.5, 0.5], ["Pd", "4i", 0, 0.5, 0.2676]], "relaxed_in": "r²SCAN", "starting_structure": "a calculated one from the Alexandria database"}, "values": {"mean_charges_e": {"Y": 1.72, "V": 1.28, "Pd": -0.5}, "charges_of_unlike_sites_e": {"Pd1": -0.63, "Pd2": -0.36, "Pd3": -0.5}, "mean_basin_volumes_Å3": {"Y": 13.0, "V": 10.3, "Pd": 17.2}}, "ground_state": {"method": "r²SCAN", "program": "our DFT code", "energy_above_hull_meV_per_atom": 13, "magnetic_order": "antiferromagnetic"}, "run_times": {"this_property": ["Our DFT code, r²SCAN single point with Bader charges (16 atoms, 392 k-points, spin-polarised): 50 s on 16 vCPUs (AMD EPYC)."]}}